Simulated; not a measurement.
{"formula": "AuSnTe3", "space_group": "P-1", "property": "band gap", "method": {"name": "HSE06, without phonons or spin–orbit coupling, but for the values that name the coupling", "program": "dft", "known_error": "In our tests HSE06 closed several narrow gaps, of up to 0.3 eV, and an optical one of 0.75 eV. A zero can also be false where the real crystal has a lower symmetry."}, "notes": ["The calculation keeps the crystal's symmetry, so it could miss a gap that needs orbitals or charges to order, or atoms to pair.", "The remaining notes are on the crystal's structure and ground state.", "The crystal's structure is within 0.1 Å of space group C2/m."], "values": {"band_gap_eV": 0.0, "band_gap_with_spin_orbit_eV": 0.0}, "structure": {"cell": {"a": 4.124, "b": 6.464, "c": 13, "alpha": 82.36, "beta": 80.83, "gamma": 71.65}, "sites": [["Au", "2i", 0.2482, 0.3571, 0.1482], ["Sn", "2i", 0.4303, 0.7917, 0.3439], ["Te", "2i", 0.074, 0.4455, 0.3959], ["Te", "2i", 0.1188, 0.9265, 0.8408], ["Te", "2i", 0.3818, 0.356, 0.8714]], "relaxed_in": "r²SCAN+rVV10", "starting_structure": "a calculated one from the Alexandria database"}, "ground_state": {"method": "r²SCAN+rVV10", "program": "dft", "energy_above_hull_meV_per_atom": 74, "band_gap_eV": 0.0, "band_gap_with_spin_orbit_eV": 0.0, "magnetic_order": "none"}, "notes_on_the_results": {"notes": ["When HSE06 is made self-consistent with spin–orbit coupling, there is still no gap."]}, "run_times": {"this_property": ["HSE06 single point with band energies (10 atoms, 60 k-points, bands at 9 k-points): 37 s on 32 vCPUs (AMD EPYC).", "r²SCAN+SOC single point with band energies (10 atoms, 96 k-points, with a search for the band edges over many further k-points): 48 s on 16 vCPUs (AMD EPYC).", "HSE06+SOC single point with band energies (10 atoms, 60 k-points, bands at 4 k-points): 8.7 min on 16 vCPUs (AMD EPYC).", "r²SCAN single point (10 atoms, 30 k-points): 13 s on 4 vCPUs (AMD EPYC).", "r²SCAN single point (10 atoms, 288 k-points): 26 s on 16 vCPUs (AMD EPYC).", "r²SCAN single point with band energies, 3 runs (10 atoms, 160 k-points): from 15 s (bands at 45 k-points) to 28 s (bands at 392 k-points) on 16 vCPUs (AMD EPYC), summing to 59 s.", "Together these used 3.2 vCPU-hours."]}}